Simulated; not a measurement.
{"formula": "Mn3Al5", "space_group": "I4/mmm", "property": "surface energy and work function", "of": {"face": "(1 1 4)", "termination": "Mn3Al5, with Mn3Al5 at 2.21 Å beneath it as cut"}, "method": {"name": "r²SCAN on a slab", "program": "dft", "known_error": "In our r²SCAN tests on four faces of Fe and Ni, work functions were 0.25 to 1.0 eV too low, and Fe's mean surface energy matched measurement; other magnets' are untested."}, "notes": ["The slab was started in the crystal's magnetic order, and no other was tried at the face.", "The surface stress is rough: in our test on one face of a metal, it went from 0.8 to 1.9 N/m with the mesh and the thickness.", "The moments are sizes, for each element's outermost atoms, however deep those lie. Each is within a sphere whose radius is about 0.4 of its atom's shortest bond, so a change in that bond at the face changes the value by that alone.", "The cut breaks 27.5 Mn–Al (2.63 to 2.76 Å), 15.7 Al–Al (2.74 to 2.76 Å) and 3.9 Mn–Mn (2.74 Å) bonds per nm², for the two new faces together.", "The slab is bare and stoichiometric. A learned potential (PET-OMat) chose its cut and starting positions, from which r²SCAN relaxed it. A reconstruction may have been missed, and no other thickness was tried.", "The remaining notes are on the crystal's structure and ground state.", "A non-collinear magnetic order, of which none was calculated, may be lower.", "r²SCAN can give a metal moments that are too large, or that the real one lacks, and can choose the wrong order.", "r²SCAN's large moments on Mn made several metals' volumes over 5% too large in our tests."], "caution": "The crystal's structure or ground state is in some doubt; see the notes after the results.", "values": {"surface_energy_J_per_m2": 1.32, "work_function_eV": 4.46, "tensile_surface_stress_averaged_over_directions_N_per_m": 1.5, "outer_atoms_move_out_from_slab_middle_A": {"Al": 0.12, "Mn": {"least": -0.12, "greatest": 0.07}}, "moment_within_spheres_of_topmost_atoms_μB": {"Mn": {"least": 3.35, "greatest": 3.7}}, "their_moment_within_spheres_in_the_crystal_μB": {"Mn": 3.02}}, "structure": {"cell": {"a": 3.879, "c": 14.979}, "sites": [["Mn", "2a", 0, 0, 0], ["Mn", "4e", 0, 0, 0.2495], ["Al", "2b", 0, 0, 0.5], ["Al", "8g", 0, 0.5, 0.1312]], "relaxed_in": "r²SCAN", "starting_structure": "a calculated one from the Alexandria database", "slab": {"atoms": 40, "thickness_A": 11.1, "surface_cell": {"a": 5.49, "b": 9.68, "gamma": 73.5}}}, "ground_state": {"method": "r²SCAN", "program": "dft", "energy_above_hull_meV_per_atom": 0, "magnetic_order": "ferrimagnetic"}, "notes_on_the_results": {"notes": ["The remaining notes are on the crystal's structure and ground state.", "Against the structure on which the magnetic orders were first compared, the lowest one's relaxation strains the crystal by up to 2.1% and shifts atoms by up to 0.06 Å."]}, "run_times": {"this_property": ["The learned potential PET-OMat, first guess at the structure, which DFT may not use (8 atoms): 8 s on 4 vCPUs (Intel Xeon).", "The learned potential PET-OMat, screening and relaxations of candidate slabs, 3 runs (at most 96 atoms): from 31 s (1 face) to 2.3 min (14 faces) on 16 vCPUs (AMD EPYC), summing to 3.6 min.", "r²SCAN relaxation in a fixed cell (40 atoms, 28 k-points, spin-polarised, cell with vacuum, 4 steps): 5 s on one H100 GPU.", "r²SCAN relaxation in a fixed cell (16 atoms, 100 k-points, spin-polarised, cell with vacuum, 6 steps): 25 s on 4 vCPUs (AMD EPYC 9R45).", "r²SCAN single point (40 atoms, 60 k-points, spin-polarised, cell with vacuum): 5 s on one H100 GPU.", "r²SCAN single point, 3 runs (spin-polarised): from 31 s (16 atoms, 196 k-points, cell with vacuum) to 2.2 min (8 atoms, 1,800 k-points) on 4 vCPUs, summing to 3.7 min.", "r²SCAN relaxation in a fixed cell, 3 runs (spin-polarised, cell with vacuum, 5 steps): from 88 s (24 atoms, 50 k-points) to 2.6 min (48 atoms, 25 k-points) on 16 vCPUs (Intel Xeon), summing to 6.0 min.", "r²SCAN single point, 5 runs (spin-polarised): from 42 s (8 atoms, 1,764 k-points) to 4.3 min (48 atoms, 49 k-points, cell with vacuum) on 16 vCPUs (Intel Xeon), summing to 11 min.", "Together these used 5.7 vCPU-hours and 10 s of an H100.", "These runs were for 5 cuts of its faces together."]}}